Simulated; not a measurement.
{"formula": "RbBiF6", "space_group": "R-3", "property": "relaxed structure and formation energy", "method": {"name": "r²SCAN", "program": "dft", "known_error": "On oxides and halides in our tests, it missed measured formation enthalpies by 0.07 eV per atom and volumes by 1% on average. Its competing phases and elements may have used one too. Put on one zero, their energies agreed within 0.13 meV per atom in nine of ten, but about one magnetic run in fifty ended in another state."}, "notes": ["A learned potential took the relaxation's first steps, and DFT finished it. No distortion of lower symmetry was looked for, except any that an order of spins or orbitals brings, so the crystal may be unstable against one.", "The values with spin–orbit coupling rest on a further run, with no atom moved. All the others leave it out. In our tests on four compounds of Pb, formation energies lay 0.12 eV per atom below measured enthalpies on average without the coupling, and 0.03 below with it.", "The hull is built from a list of measured and predicted phases of these elements, in the same method. Most of those were relaxed by a learned potential and then loosely by DFT, which in a few left the potential's cell as it was.", "Without spin–orbit coupling, which lowers free atoms of Tl, Pb, Bi and Po, the cohesive energy is too high.", "The formation energy is relative to bcc Rb, rhombohedral Bi and F₂ molecules.", "The gap of a halide in r²SCAN is typically 25 to 35% too narrow, by our tests."], "structure": {"cell": {"a": 7.713, "c": 7.796}, "sites": [["Rb", "3a", 0, 0, 0], ["Bi", "3b", 0, 0, 0.5], ["F", "18f", 0.0551, 0.2301, 0.6543]], "relaxed_in": "r²SCAN", "before_relaxation": {"source": "a calculated one from the Materials Project", "space_group": "R-3", "cell": {"a": 7.681, "c": 7.766}, "sites": [["Rb", "3a", 0, 0, 0], ["Bi", "3b", 0, 0, 0.5], ["F", "18f", 0.0515, 0.2316, 0.6567]]}}, "values": {"formation_energy_eV_per_atom": -2.399, "energy_above_hull_meV_per_atom": 0, "cohesive_energy_eV_per_atom": 3.44, "band_gap_eV": 3.88, "gap_is_direct": false, "least_direct_gap_eV": 3.95, "density_g_per_cm3": 5.07, "volume_Å3_per_atom": 16.74, "magnetic_order": "none", "formation_energy_with_spin_orbit_eV_per_atom": -2.334, "band_gap_with_spin_orbit_eV": 3.91, "least_direct_gap_with_spin_orbit_eV": 3.99, "dimensions_of_bonding": 3, "is_polar": false, "nearest_neighbours_Å": {"Bi–F": 2.01, "Rb–F": 2.95}, "neighbours": {"Rb": "12 F (6 at 2.95 and 6 at 3.14 Å) [RbF₁₂ cuboctahedron]", "Bi": "6 F at 2.01 Å [BiF₆ octahedron]", "F": "1 Bi at 2.01 Å and 2 Rb at 2.95 and 3.14 Å"}, "shortest_distances_of_other_pairs_Å": {"Rb–Bi": 3.9}, "lowest_mixture_of_other_formulas": [{"formula": "Rb2BiF7", "space_group": "C2/c", "share_of_atoms": 0.625, "formation_energy_eV_per_atom": -2.533, "structure_is_by_analogy": true}, {"formula": "BiF5", "space_group": "I4/m", "share_of_atoms": 0.375, "formation_energy_eV_per_atom": -1.941, "structure_is_from": "the Materials Project"}], "energy_above_that_mixture_meV_per_atom": -88}, "measured": ["Measured: volume 16.93 Å³/atom (diffraction)."], "notes_on_the_results": {"notes": ["Another structure of this formula, one built by analogy with a form of KBiF₆, in space group P4_2/mcm, lies 15 meV per atom above the crystal.", "The relaxed crystal is itself among the listed phases, one from the Materials Project, and the Materials Project or the COD lists a sample in its space group.", "No moments survive from a start with parallel spins.", "The band gap is indirect, from the zone-boundary point k = (0.5, 0, 0.5) to Γ. The least direct gap lies at Γ. Here k is in the reciprocal axes of the conventional cell."]}, "run_times": {"relaxation_and_ground_state": ["r²SCAN single point, 3 runs (8 atoms): from 5 s (54 k-points) to 8 s (275 k-points) on 4 vCPUs, summing to 20 s.", "r²SCAN relaxation (8 atoms, 81 k-points, 7 steps): 8 s on 4 vCPUs (AMD EPYC).", "r²SCAN single point with band energies, 2 runs (8 atoms, 81 k-points): 7 s (bands at 37 k-points) and 10 s (bands at 79 k-points) on 4 vCPUs (AMD EPYC).", "r²SCAN+SOC single point with band energies (8 atoms, 54 k-points, bands at 9 k-points): 10 s on 4 vCPUs (Intel Xeon).", "Together these used 3.7 vCPU-minutes."]}}